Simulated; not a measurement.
{"formula": "Au2ZrSn", "space_group": "P4/mmm", "property": "relaxed structure and formation energy", "method": {"name": "r²SCAN", "program": "dft", "known_error": "On alloys and other crystals with few anions or none in our tests, it missed measured formation enthalpies by 0.05 eV per atom and volumes by 1.5% on average. Its competing phases and elements may have used any of our builds. Put on one zero, their energies agreed within 0.13 meV per atom in nine of ten, but about one magnetic run in fifty ended in another state."}, "notes": ["A learned potential took the relaxation's first steps, and DFT finished it. No distortion of lower symmetry was looked for, except any that an order of spins or orbitals brings, so the crystal may be unstable against one.", "The values with spin–orbit coupling rest on a further run, with no atom moved. All the others leave it out.", "The hull is built from a list of measured and predicted phases of these elements, in the same method. Most of those were relaxed by a learned potential and then loosely by DFT, which in a few left the potential's cell as it was.", "In our tests the cohesive energies of 22 transition metals missed by 0.4 eV per atom on average, and a compound carries its elements' errors in proportion.", "The states at the Fermi level are averaged over about 0.1 eV.", "Our list of phases has no other structure of this formula, so none was compared.", "r²SCAN puts grey tin, the reference for Sn, about 0.1 eV per atom too far below white tin, the metal (against the real difference in Mehl et al., arXiv:2010.07168). So a metal's formation energy can be about 0.1 eV too high for each Sn atom, as our fit to measured intermetallics also finds, with a wide scatter. That changes its energy above the hull only where elemental Sn is a competing phase."], "structure": {"cell": {"a": 4.255, "c": 4.349}, "sites": [["Au", "2e", 0, 0.5, 0.5], ["Zr", "1a", 0, 0, 0], ["Sn", "1c", 0.5, 0.5, 0]], "relaxed_in": "r²SCAN", "before_relaxation": {"source": "a calculated one from the Alexandria database", "space_group": "P4/mmm", "cell": {"a": 4.275, "c": 4.406}, "sites": [["Au", "2e", 0, 0.5, 0.5], ["Zr", "1a", 0, 0, 0], ["Sn", "1c", 0.5, 0.5, 0]]}}, "values": {"formation_energy_eV_per_atom": -0.412, "energy_above_hull_meV_per_atom": 92, "cohesive_energy_eV_per_atom": 4.36, "band_gap_eV": 0.0, "states_at_fermi_level_per_eV_per_atom": 0.56, "unenhanced_sommerfeld_coefficient_mJ_per_K2_per_mol_of_atoms": 1.32, "density_g_per_cm3": 12.73, "volume_Å3_per_atom": 19.69, "magnetic_order": "none", "formation_energy_with_spin_orbit_eV_per_atom": -0.421, "band_gap_with_spin_orbit_eV": 0.0, "states_at_fermi_level_with_spin_orbit_per_eV_per_atom": 0.55, "dimensions_of_bonding": 3, "is_polar": false, "nearest_neighbours_Å": {"Au–Au": 3.01, "Zr–Sn": 3.01}, "neighbours": {"Au": "4 Au at 3.01 Å, 4 Zr at 3.04 Å and 4 Sn at 3.04 Å [cuboctahedron]", "Zr": "4 Sn at 3.01 Å and 8 Au at 3.04 Å [cuboctahedron]", "Sn": "4 Zr at 3.01 Å and 8 Au at 3.04 Å [cuboctahedron]"}, "lowest_mixture_of_other_formulas": [{"formula": "Zr3Au4Sn4", "space_group": "I-42m", "share_of_atoms": 0.598, "formation_energy_eV_per_atom": -0.515, "structure_is_from": "OQMD"}, {"formula": "ZrAu3", "space_group": "Pmmn", "share_of_atoms": 0.348, "formation_energy_eV_per_atom": -0.548, "structure_is_from": "the Materials Project"}, {"formula": "Au2Sn3", "space_group": "Pnma", "share_of_atoms": 0.054, "formation_energy_eV_per_atom": -0.115, "structure_is_from": "our own calculations"}], "energy_above_that_mixture_meV_per_atom": 92}, "notes_on_the_results": {"notes": ["The formation energy is relative to fcc Au, ω-Zr (lower in r²SCAN than its usual form) and grey Sn.", "No lower state came from starting with parallel or opposed spins."]}, "run_times": {"relaxation_and_ground_state": ["The learned potential PET-MAD, first guess at the structure, which DFT may not use (4 atoms): 13 s on 4 vCPUs (AMD EPYC).", "r²SCAN single point, 11 runs: from 5 s (4 atoms, 392 k-points, light settings) to 15 s (8 atoms, 216 k-points, spin-polarised, light settings) on 4 vCPUs (AMD EPYC), summing to 92 s.", "r²SCAN relaxation (4 atoms, 490 k-points, 5 steps): 10 s on 4 vCPUs (AMD EPYC).", "r²SCAN relaxation (4 atoms, 2,560 k-points, 6 steps): 14 s on 16 vCPUs (AMD EPYC).", "r²SCAN single point with band energies (4 atoms, 588 k-points, bands at 258 k-points): 10 s on 4 vCPUs (AMD EPYC).", "r²SCAN single point with density of states (4 atoms, 2,000 k-points): 18 s on 4 vCPUs (AMD EPYC).", "r²SCAN+SOC single point with density of states (4 atoms, 2,000 k-points): 14 s on 16 vCPUs (AMD EPYC).", "Together these used 17 vCPU-minutes."]}}